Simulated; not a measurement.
{"formula": "PbTe", "space_group": "Fm-3m", "property": "point defect", "of": {"defect": "interstitial Pb"}, "method": {"name": "HSE06 supercell at one k-point, with the atoms relaxed from where r²SCAN+rVV10 left them after a search in PBEsol, and corrected for its size, with r²SCAN+rVV10's changes of energy in a larger supercell of 128 atoms", "program": "VASP 6.6.1, with our DFT code for the band gap and the permittivities, and pydefect 0.10.1 for the correction", "known_error": "This sort of defect wasn't checked systematically, but donors' levels deeper than 0.1 eV were 0.3 eV from measured ones on average, and anion vacancies' 0.5 eV; those tests had no larger supercell and no relaxation in the hybrid."}, "notes": ["Charges from +4 to 0 were calculated, in a supercell of 54 atoms whose images lie 13.8 Å apart. There, at one mean-value k-point, away from Γ, VASP relaxed nine defect structures with PBEsol, and then, with r²SCAN+rVV10, the best at each charge that the defect held. A relaxation stops, often at its first step in the second functional, once it is predicted to gain under 4 meV more in the first or 8 meV in the second, and that gain is counted. One that runs out of steps may have up to 50 meV left. The size correction (after Kumagai and Oba) uses a static permittivity of over 200.", "Each charge's spin was chosen in PBEsol, at a k-point that splits degenerate levels, so a higher one may be the true one. Only the nearest neighbours are listed, so longer bonds may be left out.", "The remaining notes are on the crystal's structure and ground state.", "The ground state's two gaps alone don't show whether spin–orbit coupling has inverted the bands.", "Without spin–orbit coupling, the gap in r²SCAN+rVV10 of a compound of Pb, Bi or Po can be far wider than the real one, as it is in PbTe and Bi₂Te₃.", "With spin–orbit coupling a gap in r²SCAN+rVV10 is usually too narrow, unless the bands are inverted, so it needn't be nearer the real one than the gap without."], "caution": "Some of these results are doubtful; see the notes after them.", "values": {"host_band_gap_eV": 1.15}, "structure": {"cell": {"a": 6.492}, "sites": [["Pb", "4a", 0, 0, 0], ["Te", "4b", 0.5, 0.5, 0.5]], "relaxed_in": "r²SCAN+rVV10", "starting_structure": "a measured one from the Crystallography Open Database"}, "ground_state": {"method": "r²SCAN+rVV10", "program": "our DFT code", "energy_above_hull_meV_per_atom": 0, "magnetic_order": "none"}, "notes_on_the_results": {"notes": ["VASP then relaxed the perfect cell and five of the defect's structures in HSE06, on the same lattice but without dispersion forces. The perfect cell's atoms hardly moved. The valence-band top is the perfect cell's highest level, moved by r²SCAN's step from its k-point to the true top, and the gap of 1.1 eV is HSE06's by our DFT code. These values leave out spin–orbit coupling, which narrows the ground state's gap by 0.93 eV.", "A carrier is widely spread in the hybrid. In so small a cell its exchange with itself and the size correction then make its level too deep, so that isn't settled.", "With r²SCAN+rVV10, VASP also relaxed the states that are stable or nearly so in a larger supercell, of 128 atoms whose images lie 18.4 Å apart, and corrected them likewise. That changed their energies by +0.06 eV at +4, −0.02 eV at +3, −0.04 eV at +2, 0.00 eV at +1 and −0.11 eV at 0. HSE06 wasn't run in that cell, and its energies at those charges are given the same changes.", "As the Fermi level rises through the gap, the defect's charge seems to go from +2 to 0. (+2/0) isn't settled, and came out 1.06 eV above the valence-band top and 0.09 eV below the conduction-band bottom. It takes more than one electron at once, but there the charge +1 lies 0.08 eV higher, so near that a negative U isn't shown. No negative state was found to be stable in the gap.", "Counting from the valence-band top, the study from r²SCAN+rVV10's energies, in the same gap, has (+2/0) at 1.05 eV. Not all of that study's levels are settled.", "At a charge of +2, it has 4 Te at 3.05 to 3.11 Å and 4 Pb at 3.23 to 3.31 Å. At a charge of 0, it has 4 Te at 2.95 to 3.34 Å and 4 Pb at 3.09 to 3.51 Å.", "The defect's own relaxation in HSE06 gained 0.02 eV at +4, 0.01 eV at +3, 0.02 eV at +2, 0.02 eV at +1 and 0.02 eV at 0. At a charge of 0 a carrier has a wide orbital, which in so small a cell gains up to 0.07 eV too much by exchange with itself, so it may be bound that much less.", "The following capture's numbers are only for information, and aren't settled, since one of its two states isn't counted as stable. At a charge of 0 the defect can capture a hole from the valence-band top, which frees 0.98 eV. The atoms then move, by 9.2 amu^½ Å in mass-weighted distance, and give 0.10 eV to phonons, so the emission peaks at 0.88 eV. Of that relaxation, 0.06 eV is the correction for the cell's size, mostly for the ions' polarisation beyond it. The motion and its forces are only those within the cell. They relax too little within the cell for the phonons' energy to be told from noise, but by a classical estimate the band is 0.17 eV wide at half its height at 300 K. As it came, that energy is 12 meV, for a Huang–Rhys factor of 8.9, which is only for information. The two states' parabolas cross 1.9 eV up, which is the classical barrier to capture without light. Any error in HSE06's gap passes into these energies. This capture is at the level (+1/0), 0.98 eV above the valence-band top and 0.17 eV below the conduction-band bottom. That isn't among the levels above, since the state at a charge of +1 misses being stable by 0.08 eV where it comes nearest. In that state, with one unpaired electron and 33% of the atoms' spin on two Pb, it has 4 Te at 3.04 to 3.20 Å and 4 Pb at 3.17 to 3.31 Å.", "No run was made at a negative charge, since the search stops where PBEsol shows no level of the defect's own for more electrons, so such a state isn't ruled out. Not every starting structure settled in the search for a distortion that traps an electron at a charge of +4, so a lower state at a charge of +3 may have been missed."]}, "run_times": {"this_property": ["Our DFT code, r²SCAN single point, 2 runs (2 atoms): 3 s (8×8×8 k-mesh) and 6 s (5×5×5 k-mesh) on 4 vCPUs (Intel Xeon).", "Our DFT code, r²SCAN single point with band energies, 3 runs (2 atoms): from 3 s (5×5×5 k-mesh, bands at 47 k-points) to 5 s (5×5×5 k-mesh, bands at 13 k-points) on 4 vCPUs, summing to 12 s.", "Our DFT code, HSE06 single point with band energies (2 atoms, 6×6×6 k-mesh, bands at 1 k-point): 8 s on 16 vCPUs (AMD EPYC).", "Our DFT code, r²SCAN DFPT Γ-point phonons, permittivity and Born charges with their ground state (2 atoms, 7×7×7 k-mesh, 11×11×11 k-mesh for the density and further k-points of its own for the field's response): 38 s on 4 vCPUs (AMD EPYC).", "Our DFT code, r²SCAN DFPT Γ-point phonons with their ground state (2 atoms, 11×11×11 k-mesh): 12 s on 4 vCPUs (AMD EPYC).", "pydefect, finite-size charge corrections, 22 runs: 2 to 3 s each on 4 vCPUs, summing to 45 s.", "Its runs, timed or not, include those on the perfect crystal, and the semilocal search for the defect's structures."]}}